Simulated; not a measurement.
{"formula": "Cu2NiSi", "space_group": "P4/mmm", "property": "band gap", "method": {"name": "HSE06, without phonons or spin–orbit coupling", "program": "dft", "known_error": "In our tests HSE06 closed several narrow gaps, of up to 0.3 eV, and an optical one of 0.75 eV. A zero can also be false where the real crystal has a lower symmetry."}, "values": {"band_gap_eV": 0.0}, "structure": {"cell": {"a": 3.478, "c": 3.689}, "sites": [["Cu", "2e", 0, 0.5, 0.5], ["Ni", "1a", 0, 0, 0], ["Si", "1c", 0.5, 0.5, 0]], "relaxed_in": "r²SCAN", "starting_structure": "a calculated one from the Alexandria database"}, "ground_state": {"method": "r²SCAN", "program": "dft", "energy_above_hull_meV_per_atom": 78, "band_gap_eV": 0.0, "magnetic_order": "none"}, "run_times": {"this_property": ["HSE06 single point with band energies (4 atoms, 384 k-points, bands at 6 k-points): 11 s on 16 vCPUs (Intel Xeon)."]}}